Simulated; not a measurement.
{"formula": "Y8C5", "space_group": "C2/m", "property": "plasma frequency and Fermi velocity", "method": {"name": "r²SCAN", "program": "The DFT code and BoltzTraP2 26.3.1", "known_error": "In our tests on 28 metals, its plasma frequencies missed the measured ones by 13% in the median and were mostly too high, most of all in the magnets Fe and FeSn, at 1.7 and 2.6 times the measured."}, "notes": ["BoltzTraP2 interpolated the bands from 298 irreducible k-points. The sums over the Fermi surface are at 300 K, without spin–orbit coupling. The plasma frequency is Drude's, unscreened. All electrons are taken to have one mean free path λ, which isn't calculated. Correlations that make electrons heavier are left out.", "These are the figures of the magnetic order that is given, and can change much with that order."], "caution": "Some of these results are doubtful; see the notes after them.", "structure": {"cell": {"a": 12.171, "b": 7.155, "c": 8.716, "beta": 134.23}, "sites": [["Y", "4i", 0.0193, 0, 0.3197], ["Y", "4i", 0.4702, 0, 0.6605], ["Y", "8j", 0.2175, 0.2384, 0.1631], ["C", "2a", 0, 0, 0], ["C", "4h", 0, 0.2553, 0.5], ["C", "4i", 0.2723, 0, 0.0065]], "relaxed_in": "r²SCAN", "starting_structure": "a calculated one from the Alexandria database"}, "values": {"plasma_frequency_eV": 0.77, "rms_fermi_velocity_1e5_m_per_s": 1.96, "resistivity_times_mean_free_path_1e-16_ohm_m2": 175, "lowest_plasma_frequency_eV": 0.61, "highest_plasma_frequency_eV": 0.96, "resistivity_times_mean_free_path_along_best_axis_1e-16_ohm_m2": 122, "resistivity_times_mean_free_path_along_worst_axis_1e-16_ohm_m2": 247}, "ground_state": {"method": "r²SCAN", "program": "dft", "energy_above_hull_meV_per_atom": null, "magnetic_order": "antiferromagnetic"}, "notes_on_the_results": {"notes": ["The plasma frequency is 0.96 eV at 6° from a, 0.68 along b and 0.61 at 6° from the normal to the ab plane, with a root mean square of 0.77. On their own k-mesh, these sums have 0.12 states per eV and atom at the Fermi level.", "The resistivity times λ is 122 × 10⁻¹⁶ Ω m² at 4° from a, 203 along b and 247 at 4° from the normal to the ab plane, with a harmonic mean of 175.", "In this method it has few carriers, whose number rests on a slight overlap of the bands, so these figures are only rough.", "The remaining notes are on the crystal's structure and ground state.", "The spin density's absolute value adds up to 1.68 μB per formula unit, and the moments within atomic spheres, without their signs, to 0.10. Before it's relaxed, this state lies 4.9 meV per atom below the one without spin, and 4.9 on a finer k-mesh. DFT often gives a metal weak moments that the real one lacks, so this one's may not be real.", "The lowest ferrimagnetic state lies 3.4 meV per atom above this one, with the full k-points and before either is relaxed.", "The energy above the hull has no value, since the competing phases weren't searched for spins that no one atom holds, which could lower them too. The crystal's state without spin lies at least 56 meV per atom above the hull, by our list of measured and predicted phases in the same method, and perhaps much more."]}, "run_times": {"this_property": ["r²SCAN single point with band energies, 5 runs (26 atoms, 180 k-points, spin-polarised): from 78 s (bands at 120 k-points) to 5.1 min (bands at 298 k-points) on 16 vCPUs (Intel Xeon), summing to 13 min.", "BoltzTraP2, band interpolation and Boltzmann transport, 3 runs (26 atoms, 20 bands): from 5 s (120 irreducible k-points) to 8 s (298 irreducible k-points) on 4 vCPUs, summing to 20 s.", "Together these used 3.5 vCPU-hours."]}}